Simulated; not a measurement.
{"formula": "Ge2TeSe", "space_group": "R3m", "property": "point defect", "of": {"defect": "Nd on Ge's site", "site": ["Ge", "3a", 0, 0, 0.17]}, "method": {"name": "r²SCAN+rVV10 supercell at one k-point, searched from several starting structures in PBEsol, corrected for its size, and set against HSE06's band edges, with the 4f electrons of Nd held in the core, as many as Nd³⁺ has", "program": "VASP 6.6.1, with our DFT code for the band edges and the permittivity, and pydefect 0.10.1 for the correction", "known_error": "This sort of defect wasn't checked systematically, but donors' levels deeper than 0.1 eV were 0.4 eV from measured ones on average, and anion vacancies' 0.6 eV; any level at which the 4f shell of Nd gains or loses an electron is missing, and so is any charge that needs one; formation energies were 0.5 eV off for Schottky and Frenkel pairs, nearly all in halides, and a like calculation of neutral oxygen vacancies was 0.8 eV off."}, "notes": ["Charges from +1 to −3 were calculated, in a supercell of 48 atoms whose images lie 11.4 Å apart. There, at one mean-value k-point, away from Γ, VASP relaxed 18 defect structures with PBEsol, and then, with r²SCAN+rVV10, the best at each charge that the defect held. A relaxation stops, often at its first step in the second functional, once it is predicted to gain under 4 meV more in the first or 8 meV in the second, and that gain is counted. One that runs out of steps may have up to 50 meV left. The size correction (after Kumagai and Oba) uses a static permittivity of 16 to 26 by axis. Of two sites it is on the one that is lowest at a charge of +1, by 0.12 eV in PBEsol. Its other charges were started only there, and on another site its levels may differ.", "The remaining notes are on the crystal's structure and ground state.", "With spin–orbit coupling a gap in r²SCAN+rVV10 is usually too narrow, so it needn't be nearer the real one than the gap without."], "caution": "Some of these results are doubtful; see the notes after them.", "values": {"host_band_gap_eV": 0.45, "stable_charges": [1, -1, -3], "further_charges_may_be_stable": true, "transition_levels": [{"charges": "+1/-1", "above_valence_band_eV": 0.1, "below_conduction_band_eV": 0.36}, {"charges": "-1/-3", "above_valence_band_eV": 0.24, "below_conduction_band_eV": 0.21}], "formation_energy_with_fermi_level_at_valence_band_top_eV": {"+1": 1.6, "-1": 1.79, "-3": 2.27}, "formation_energy_with_fermi_level_in_mid_gap_eV": 1.56, "growth_for_these_energies": {"favours_the_defect": "most", "chemical_potentials_from_elements_at_0_K_eV": {"Nd": -4.88, "Ge": 0.0}, "in_equilibrium_with": ["the phases into which the crystal would decompose, in its place", "elemental Ge", "solid GeSe from Alexandria", "solid Nd₆Ge₃Se₁₄ from the Materials Project"]}}, "structure": {"cell": {"a": 3.941, "c": 23.933}, "sites": [["Ge", "3a", 0, 0, 0], ["Ge", "3a", 0, 0, 0.17], ["Te", "3a", 0, 0, 0.5681], ["Se", "3a", 0, 0, 0.3864]], "relaxed_in": "r²SCAN+rVV10", "starting_structure": "a calculated one from the Alexandria database"}, "ground_state": {"method": "r²SCAN+rVV10", "program": "our DFT code", "energy_above_hull_meV_per_atom": 85, "magnetic_order": "none"}, "notes_on_the_results": {"notes": ["Aligned by the mean electrostatic potential, HSE06's valence-band top lies 0.04 eV below r²SCAN+rVV10's, and its conduction-band bottom 0.15 eV above r²SCAN+rVV10's, whose gap is 0.26 eV with the supercell's settings. These values leave out spin–orbit coupling, which narrows the ground state's gap by 0.14 eV. Unless it is said below, a deep level stays put while those edges move, so its depth changes by that edge's shift.", "The level (+1/−1) takes more than one electron at once, but there the charge 0 lies 0.08 eV higher by a hydrogen-like estimate, so near that a negative U isn't shown. The level (−1/−3) takes more than one electron at once (negative U), and there the charge −2 lies 0.14 eV higher by a hydrogen-like estimate.", "At a charge of +1, it has 3 Se at 3.01 Å, 3 Te at 3.19 to 3.23 Å and 1 Ge at 3.48 Å, where Ge had 3 Te at 2.75 Å, and lies 0.7 Å off the site. At a charge of −1, it has 3 Se at 3.04 Å, 3 Te at 3.15 to 3.26 Å and 3 Ge at 3.26 to 3.50 Å, where Ge had 3 Te at 2.75 Å, and lies 0.7 Å off the site, and 2 Ge atoms have moved 0.7 to 0.8 Å towards the defect's site. At a charge of −3, it has 3 Se at 3.03 to 3.09 Å, 3 Te at 3.16 to 3.21 Å and 5 Ge at 3.29 to 3.65 Å, where Ge had 3 Te at 2.75 Å, and lies 0.8 Å off the site, and 4 Ge atoms have moved 0.8 Å towards the defect's site.", "These energies put the crystal 85 meV per atom above its competing phases of other formulas, so it is taken as level with them, which narrows the chemical potentials' range or fixes them.", "The 4f electrons of Nd are held in the core, so any band edge, level or trapping that they would bring is left out. That near the conduction-band bottom, and at so high a charge, (−1/−3) may not lie in the gap at all, given the error of the correction for the cell's size.", "No growth is in equilibrium with so unstable a crystal. Its own atoms' chemical potentials are on average 0.09 eV higher than those that are used, and one element's may be many times that, which would shift the formation energies, but not the levels.", "The level (+1/−1) lies so near the valence-band top that the charge +1 may not be stable. This Nd has its usual valence at a charge of +1, so at −1 and −3 the last electrons may be trapped on the host's atoms beside it. Only the nearest neighbours are listed, so longer bonds may be left out.", "The remaining notes are on the crystal's structure and ground state.", "Another structure of this formula, one from the Materials Project in space group R-3m, whose strongest bonds, judged by their lengths, form a three-dimensional network, lies 11 meV per atom below the crystal.", "In r²SCAN+rVV10, a gap as narrow as this crystal's is often half the real one, or less."]}, "run_times": {"this_property": ["Our DFT code, r²SCAN single point, 2 runs (4 atoms): 5 s (100 k-points) and 7 s (432 k-points) on 4 vCPUs (AMD EPYC).", "Our DFT code, r²SCAN single point with band energies, 6 runs (4 atoms, 256 k-points): from 6 s (bands at 23 k-points) to 10 s (bands at 152 k-points) on 4 vCPUs (AMD EPYC), summing to 45 s.", "Our DFT code, HSE06 single point with band energies (4 atoms, 196 k-points, bands at 6 k-points): 80 s on 16 vCPUs (AMD EPYC).", "Our DFT code, r²SCAN DFPT Γ-point phonons, permittivity and Born charges with their ground state (4 atoms, 256 k-points, 864-point k-mesh for the density and further k-points of its own for the field's response): 37 s on 16 vCPUs (AMD EPYC).", "pydefect, finite-size charge corrections, 19 runs: 2 to 3 s each on 4 vCPUs (AMD EPYC), summing to 53 s.", "Its runs, timed or not, include those on the perfect crystal, and any on an element, but not those behind its hull of competing phases."]}}